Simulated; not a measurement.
{"material": "amorphous Si₂N₂O", "defect": "interstitial Au", "method": "These results are calculated by density functional theory, in the hybrid HSE06 unless a key names another functional. The film is modelled by 6 periodic cells, with no surface, which were chosen from 32 for a low energy, a wide gap and few dangling bonds. First the learned potential PET-MAD-S 1.6 quenched 1 from the melt at about 60 K/ps, with springs to keep hot anions from pairing; learned NEP potentials quenched 5 from the melt at about 4 K/ps and a chosen density, with springs against gas molecules, and the learned PET-MAD-S 1.6 annealed those. r²SCAN then aged each by keeping whichever of over 100 local disturbances lowered it, and r²SCAN+rVV10 relaxed it to zero stress. Plain r²SCAN then relaxed its atoms once more. Each site is a random hollow of a cell. The film only relaxes about the defect, and isn't melted or annealed with it, so an impurity that was there during growth may be bonded otherwise. The search can move the defect by a bond or more, and to another place at each charge. Our plane-wave PAW DFT code relaxed each charge at fixed volume and spin, first in r²SCAN (500 eV) from distorted starts and from the neighbouring charges' structures, and then in HSE06 (450 eV) from the best of those, at the k-point (¼, ¼, ¼), with Γ too for the band edges. Spin–orbit coupling and zero-point motion are left out. Charged cells have Kumagai and Oba's correction, and vertical levels that of Gake et al., both in our own code, with the film's dielectric constants from perturbation theory in r²SCAN, at Γ in one to three of its cells.", "known_error": "In our tests, mostly on vacancies, H and main-group guests in oxides and nitrides, a site's thermodynamic level in HSE06 moved by 0.05 eV in VASP at the same structures (root mean square), by 0.2 in a cell four times as large, and by 0.2 with 60% more starts, which moved a mean of six sites by 0.1. Most hardly moved, and a few by 1 eV or more. Those starts moved HSE06's vertical levels by 0.4 eV, and formation energies in both HSE06 and r²SCAN by 0.2, apart from two sites in Si₃N₄. Where we compared them, HSE06's gaps of such cells lay from about 1.5 eV under measured ones (SiO₂ and AlN) to about 1 over (Nb₂O₅), so whether a level near an edge is in a real film's gap isn't settled.", "check_against_measurements": "We found no measured level of an identified defect in an amorphous nitride. In HSE06, eleven vertical levels in amorphous oxides were 0.9 eV from measured absorption, photoemission and detrapping energies (root mean square), which misses our bar of 0.6, though an absorption also has the attraction that these leave out. The error in a change was 1.2 eV, against 2.1 for predicting none. HSE06's thermodynamic levels in two silicate glasses failed against redox potentials in melts: under 80% of pairs were in order, and changes were worse than predicting none. A melt compensates each charge and these cells don't, and the errors follow the defect's charge, by about 1 eV for each unit.", "definitions": "A level is the Fermi level at which two relaxed charges are equal in energy, whatever barrier lies between them. A vertical level keeps the atoms of its first charge, and has no attraction between electron and hole. Each method's edges are its own highest filled and lowest empty levels of the same cell with nothing added. They can be tail states, and they and the film's own traps can lie on the miscoordinated atoms that a fast quench leaves. U is the level at which a charge gains an electron less that at which it loses one. It is given only at sites where every carrier is on or beside the defect, and the spin on the Au changes in both steps with no bond between anions made or broken, so its mean needn't be the difference of the mean levels. A carrier counts as spread if under about half of it lies in a sphere of 15 atoms' volume. So small a cell can't hold a shallow, hydrogen-like state. A state with no unpaired electron is spin-restricted. Each method has its own state of each charge, which is the lowest that it found, except that one with a spread carrier has to be 0.7 eV lower to count, and one with a carrier trapped elsewhere 0.5 eV. Charges that weren't tried can be lower, as the film itself can trap further carriers. A bond is any contact within 0.45 Å of the covalent radii's sum that no third atom bridges at over 80°. Formation energies have the Fermi level at the method's own valence edge, and exchange atoms with fcc Au. They leave out what the glass itself gained, where undoing the defect shows a gain. If the Au held all the change, its formal valence would be the charge. An atom's spin or share is that in its Voronoi cell.", "charges_tried": ["+2", "+1", "0", "−1"], "charges_left_out_as_too_large_for_the_cell": ["+3"], "site": "2 of 6", "place_angstrom": [1.25, 5.42, 8.74], "the_host_cells_atoms_by_number_of_bonds_in_r2scan": {"N": {"3": 44}, "O": {"2": 21, "3": 1}, "Si": {"4": 43, "5": 1}}, "structure_before_relaxing_made_from_the_r2scan_host": {"lattice_angstrom": [[11.263, -0.016, 0.034], [-0.017, 10.903, 0.056], [0.034, 0.056, 10.665]], "positions_angstrom": {"N1": [6.02, 0.72, 3.54], "N2": [8.65, 7.94, 7.77], "N3": [4.71, 7.51, 4.01], "N4": [7.74, 3.04, 8.18], "N5": [6.32, 3.41, 5.76], "N6": [2.37, 7.29, 5.45], "N7": [6.5, 10.7, 0.97], "N8": [9.62, 5.68, 1.91], "N9": [10.69, 3.6, 8.2], "N10": [6.73, 6.62, 5.93], "N11": [1.25, 10.53, 1.09], "N12": [2.36, 8.03, 0.31], "N13": [1.79, 3.39, 8.07], "N14": [4.74, 6.95, 9.86], "N15": [2.64, 7.97, 8.29], "N16": [6.69, 5.69, 8.48], "N17": [4.61, 8.49, 6.54], "N18": [7.08, 6.24, 0.83], "N19": [3.99, 10.61, 2.2], "N20": [11.16, 1.14, 9.6], "N21": [6.16, 3.87, 10.51], "N22": [10.05, 3.63, 3.53], "N23": [0.13, 8.1, 6.72], "N24": [7.45, 0.67, 6.04], "N25": [9.88, 1.01, 4.5], "N26": [3.45, 3.3, 0.99], "N27": [0.91, 2.76, 0.24], "N28": [10.05, 10.53, 7.37], "N29": [9.3, 9.41, 5.38], "N30": [0.41, 9.38, 9.29], "N31": [7.08, 8.58, 10.02], "N32": [9.05, 10.04, 9.87], "N33": [0.37, 3.45, 5.36], "N34": [3.88, 5.75, 7.33], "N35": [4.93, 4.99, 4.56], "N36": [2.87, 6.47, 2.73], "N37": [0.07, 6.18, 4.13], "N38": [4.34, 9.75, 10.13], "N39": [4.14, 2.52, 3.79], "N40": [4.3, 4.11, 8.98], "N41": [4.5, 10.82, 5.25], "N42": [9.05, 2.83, 6.14], "N43": [6.81, 9.15, 4.66], "N44": [0.33, 7.7, 1.61], "O45": [0.87, 5.58, 6.73], "O46": [2.13, 9.99, 6.81], "O47": [8.67, 4.71, 10.08], "O48": [5.34, 8.25, 1.4], "O49": [2.15, 9.01, 3.32], "O50": [10.62, 1.09, 1.84], "O51": [9.45, 7.24, 10.31], "O52": [1.65, 5.37, 0.57], "O53": [4.24, 11.06, 7.78], "O54": [6.55, 0.19, 8.98], "O55": [9.15, 7.69, 3.39], "O56": [7.66, 3.94, 2.01], "O57": [3.64, 3.22, 6.32], "O58": [5.13, 4.85, 2.14], "O59": [8.9, 5.35, 7.1], "O60": [8.79, 10.11, 2.89], "O61": [8.21, 1.54, 2.19], "O62": [2.38, 0.68, 3.57], "O63": [4.5, 1.57, 9.88], "O64": [5.68, 2.27, 1.63], "O65": [7.86, 5.13, 4.17], "O66": [1.39, 3.97, 2.74], "Si67": [9.17, 3.78, 7.54], "Si68": [4.98, 9.83, 1.1], "Si69": [5.76, 7.96, 5.31], "Si70": [3.78, 10.08, 6.59], "Si71": [7.27, 4.25, 9.29], "Si72": [7.35, 10.28, 10.2], "Si73": [10.47, 6.95, 2.75], "Si74": [2.31, 10.43, 2.49], "Si75": [4.16, 0.69, 3.67], "Si76": [7.44, 2.35, 6.53], "Si77": [3.55, 8.22, 9.74], "Si78": [7.74, 6.49, 7.34], "Si79": [1.84, 6.79, 1.35], "Si80": [8.65, 8.37, 9.45], "Si81": [8.77, 5.95, 0.44], "Si82": [2.97, 7.76, 3.92], "Si83": [6.52, 4.7, 1.21], "Si84": [4.6, 3.12, 10.29], "Si85": [6.26, 10.78, 5.0], "Si86": [4.7, 3.4, 5.12], "Si87": [1.82, 3.86, 1.15], "Si88": [3.39, 7.29, 6.86], "Si89": [8.44, 8.99, 4.02], "Si90": [8.8, 4.58, 2.96], "Si91": [10.44, 10.63, 9.03], "Si92": [3.3, 4.08, 7.65], "Si93": [0.54, 2.77, 9.19], "Si94": [6.69, 1.04, 2.08], "Si95": [9.17, 0.13, 5.87], "Si96": [4.92, 0.19, 9.16], "Si97": [4.42, 5.98, 3.3], "Si98": [4.96, 5.7, 8.7], "Si99": [6.57, 5.06, 5.15], "Si100": [0.39, 1.11, 0.57], "Si101": [9.43, 0.71, 2.86], "Si102": [6.05, 7.44, 0.16], "Si103": [0.29, 4.42, 3.88], "Si104": [0.62, 4.0, 6.96], "Si105": [0.92, 8.96, 0.34], "Si106": [0.73, 6.83, 5.68], "Si107": [1.29, 8.92, 7.8], "Si108": [9.85, 8.82, 6.84], "Si109": [4.48, 3.11, 2.29], "Si110": [10.15, 2.64, 4.91], "Au111": [1.25, 5.42, 8.74]}}, "gap_in_hse06_ev": 4.63, "gap_in_r2scan_ev": 3.67, "levels": [{"charges": "+2/+1", "above_valence_edge_in_hse06_ev": -0.06, "below_conduction_edge_in_hse06_ev": 4.69, "above_valence_edge_in_r2scan_ev": -0.54, "notes_on_hse06": ["Here it lies below the valence edge, so charge +2 is at best metastable.", "Here a carrier lies mainly on the film's atoms beyond the defect's first neighbours at charge +2, in a trap that the film has anyway or that the defect made."]}, {"charges": "+1/0", "above_valence_edge_in_hse06_ev": 2.46, "below_conduction_edge_in_hse06_ev": 2.16, "above_valence_edge_in_r2scan_ev": 1.65}, {"charges": "0/−1", "above_valence_edge_in_hse06_ev": 2.72, "below_conduction_edge_in_hse06_ev": 1.9, "above_valence_edge_in_r2scan_ev": 1.83}], "vertical_levels": [{"from_charge": "+1", "to_charge": "0", "above_valence_edge_in_hse06_ev": 3.8, "below_conduction_edge_in_hse06_ev": 0.82}, {"from_charge": "0", "to_charge": "+1", "above_valence_edge_in_hse06_ev": 1.49, "below_conduction_edge_in_hse06_ev": 3.14}, {"from_charge": "0", "to_charge": "−1", "above_valence_edge_in_hse06_ev": 4.2, "below_conduction_edge_in_hse06_ev": 0.43}, {"from_charge": "−1", "to_charge": "0", "above_valence_edge_in_hse06_ev": 0.61, "below_conduction_edge_in_hse06_ev": 4.02}], "u_by_charge_in_hse06_ev": {"0": 0.26}, "states_in_hse06": [{"charge": "+2", "unpaired_electrons": 1, "carriers": "some trapped elsewhere in the film", "formation_energy_in_r2scan_ev": 2.27, "correction_included_in_hse06_ev": 1.6, "bonds_of_the_added_Au": "O at 2.27, N at 2.29 Å", "atoms_with_most_spin": [{"atom": "N1", "spin": 0.73, "from_the_added_atom_angstrom": 8.7, "bonds": "Si at 1.71, Si at 1.72, Si at 1.95 Å"}], "unpaired_electrons_tried_in_either_method": [1], "starts": {"HSE06": 2, "r²SCAN": 14}, "largest_force_ev_per_angstrom": 0.02, "relaxed_positions_of_atoms_that_moved_over_0.15_angstrom": {"Au111": [1.45, 6.09, 9.12]}}, {"charge": "+1", "unpaired_electrons": 0, "carriers": "on or beside the defect", "lowest_of_the_charges_tried_at_fermi_levels": "below 2.46 eV", "formation_energy_in_r2scan_ev": 1.72, "correction_included_in_hse06_ev": 0.59, "bonds_of_the_added_Au": "O at 2.26, N at 2.28 Å", "unpaired_electrons_tried_in_either_method": [0, 2], "starts": {"HSE06": 1, "r²SCAN": 12}, "largest_force_ev_per_angstrom": 0.014, "relaxed_positions_of_atoms_that_moved_over_0.15_angstrom": {"Au111": [1.46, 6.09, 9.12]}}, {"charge": "0", "unpaired_electrons": 1, "carriers": "on or beside the defect", "lowest_of_the_charges_tried_at_fermi_levels": "above 2.46 eV and below 2.72 eV", "formation_energy_in_r2scan_ev": 3.37, "bonds_of_the_added_Au": "none", "atoms_with_most_spin": [{"atom": "Au111", "spin": 0.6}], "unpaired_electrons_tried_in_either_method": [1], "starts": {"HSE06": 1, "r²SCAN": 21}, "largest_force_ev_per_angstrom": 0.016, "relaxed_positions_of_atoms_that_moved_over_0.15_angstrom": {"Au111": [0.29, 6.1, 9.3]}}, {"charge": "−1", "unpaired_electrons": 0, "carriers": "on or beside the defect", "lowest_of_the_charges_tried_at_fermi_levels": "above 2.72 eV", "formation_energy_in_r2scan_ev": 5.2, "correction_included_in_hse06_ev": -0.14, "bonds_of_the_added_Au": "Si at 2.28 Å", "other_minima": [{"uncorrected_energy_over_this_in_hse06_ev": 0.18, "unpaired_electrons": 0}], "unpaired_electrons_tried_in_either_method": [0], "starts": {"HSE06": 2, "r²SCAN": 19}, "largest_force_ev_per_angstrom": 0.041, "relaxed_positions_of_atoms_that_moved_over_0.15_angstrom": {"N8": [9.78, 5.63, 1.85], "N9": [10.69, 3.46, 8.1], "N18": [6.84, 6.38, 1.08], "N19": [3.94, 10.75, 2.15], "O48": [5.16, 8.39, 1.37], "O51": [9.25, 7.39, 10.55], "O52": [1.88, 5.36, 0.63], "Si68": [4.9, 9.95, 1.03], "Si81": [9.68, 5.79, 0.1], "Au111": [0.22, 5.95, 9.29]}}]}